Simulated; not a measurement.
{"formula": "GeO2", "space_group": "C2/c", "property": "refractive index and optical absorption", "method": {"name": "r²SCAN by independent particles, moved to HSE06's gap, without excitons, local fields, phonons or spin–orbit coupling", "program": "dft", "known_error": "In our tests on 54 crystals with direct gaps over 1.2 eV, it missed the refractive index measured below the gap by 3% on average, while Abbe numbers were about a quarter too high, and absorption near the edge was often only half the measured."}, "notes": ["The remaining notes are on the crystal's structure and ground state.", "The gap in r²SCAN is typically 20 to 30% too narrow, by our tests."], "structure": {"cell": {"a": 11.933, "b": 8.249, "c": 5.044, "beta": 112.31}, "sites": [["Ge", "8f", 0.1391, 0.1152, 0.8149], ["O", "4c", 0.25, 0.25, 0], ["O", "4e", 0, 0.7911, 0.25], ["O", "8f", 0.1525, 0.0711, 0.4895]], "relaxed_in": "r²SCAN", "starting_structure": "a calculated one from the Alexandria database"}, "values": {"refractive_index_at_long_wavelengths": 1.51, "electronic_permittivity": 2.27, "refractive_index_at_589_nm": 1.52, "refractive_index_at_589_nm_by_polarisation": {"at 56° from a": 1.51, "at 34° from c": 1.52, "along b": 1.53}, "birefringence_at_long_wavelengths": 0.015, "birefringence_at_589_nm": 0.016, "abbe_number": 50, "onset_of_direct_absorption_at_1_per_μm_eV": 6.11, "onset_above_band_gap_eV": 0.56, "onset_of_direct_absorption_at_10_per_μm_eV": 6.5, "direct_absorption_at_589_nm_per_μm": 0, "efficiency_of_an_ideal_solar_cell_0.5_μm_thick_by_direct_absorption_percent": 0.0}, "measured": ["Measured on GeO2 (P42/mnm): electronic permittivity 4.4 (along c).", "Measured on GeO2 (P42/mnm): electronic permittivity 4.1 (in the basal plane).", "Measured on GeO2 (amorphous): refractive index 1.603 (at 656 nm).", "Measured on GeO2 (α-quartz type, P3121): refractive index 1.695 (in the basal plane).", "Measured on GeO2 (phase not stated): refractive index 1.708 (at 589 nm, 4-coordinate polymorph).", "Measured on GeO2 (quartz type, P3121): refractive index 1.697 (single crystal, at 589 nm, in the basal plane).", "Measured on GeO2 (amorphous): refractive index 1.6 (glass).", "Measured on GeO2 (P3221): refractive index 1.695 (single crystal, at 589 nm, in the basal plane, polarizing microscope).", "Measured on GeO2 (hexagonal, P3121): size of the birefringence 0.04."], "ground_state": {"method": "r²SCAN", "program": "dft", "energy_above_hull_meV_per_atom": 114, "magnetic_order": "none"}, "notes_on_the_results": {"notes": ["Every transition is moved up by 1.21 eV, which makes the least direct gap 5.71 eV, as in HSE06. The band gap in HSE06 is 5.55 eV, and without phonons nothing is absorbed between the two.", "The transition across r²SCAN's least direct gap, at Γ, is weak: its Kane energy 2|p|²/m is 0.11 eV, as a mean over polarisations. The first transition at that point whose mean Kane energy is 1 eV or more lies 0.38 eV higher.", "Direct absorption that is under 1 per μm, but can still matter in a thick piece, begins at the least direct gap of 5.71 eV.", "Some polarisation reaches 1 per μm at 6.08 eV, and at 6.32 eV all of them do, a spread of 0.24 eV. The first polarisation lies along c and the last along b, 90° apart.", "Up to 13 eV, the mean ε₂, smoothed by 0.1 eV, has a peak of 1.4 at 7.6 eV.", "The onsets share the error of HSE06's gap. In our tests on crystals other than halides to which it gave 4 to 6 eV, HSE06 missed 14 measured band gaps by 0.4 eV on average, nearly always too narrow, and 28 edges of absorption by as much, either way.", "The remaining notes are on the crystal's structure and ground state.", "The crystal lies 114 meV per atom above another structure of this formula, one from the Materials Project in space group P4_2/mnm."]}, "run_times": {"this_property": ["HSE06 single point with band energies (12 atoms, 30 k-points, bands at 4 k-points): 14 s on 16 vCPUs (AMD EPYC).", "r²SCAN single point with independent-particle optics (12 atoms, 75 k-points, 98 bands, k·p interpolation between the k-points): 51 s on 4 vCPUs (AMD EPYC).", "r²SCAN single point with independent-particle optics (12 atoms, 75 k-points, 1 k-point for the optics, 27 empty bands): 16 s on 4 vCPUs (AMD EPYC).", "Together these used 8.2 vCPU-minutes."]}}